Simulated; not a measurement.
{"series": "A film of a tetragonal (P4mm) perovskite-type crystal (001), 17 cation planes thick, ending in AO, at the polar bulk's lattice, between Ag(001) electrodes", "what_changes": "the film", "about": "These values are gathered from the members' own records, and the series may have further members that aren't given here. A pair of members is compared in the methods that have both. The methods disagree on it if two put it in opposite orders, each by more than any stated margin, and it's otherwise too close to tell if one is within that margin. Signs are counted likewise. A percentage is null where the mean size is within the margin. Agreement between methods doesn't show that they're right.", "quantities": [{"quantity": "the electron barrier at the top electrode, with the polarisation pointing towards it, with HSE06's band edges, in eV", "methods_and_checks": ["Each is a shorted, periodic stack at 0 K, relaxed in r²SCAN+rVV10 in VASP from one domain, with interfaces that the learned potential PET-MAD proposed. The other methods are single points on that structure. The electrodes are strained onto the film, by amounts and in cells that can differ between members. An alloy is one ordered arrangement. A stack with an electrode of pure Fe, Co or Ni has collinear spin, and any other has no spin, even if it's magnetic. A barrier is the distance from the Fermi level to the film's band edge, extrapolated to its outermost cations along the straight line of the electrostatic potential at its middle's atoms, whose slope is the field. In a polar (001) fluorite that line is fitted with a tail from each face, which falls to 31% a plane, so its field is the one that the middle would have without the faces' distortions. The values with HSE06's edges are r²SCAN+rVV10's, moved by HSE06's shift of the edge in the film's bulk, so for one bulk their changes are r²SCAN+rVV10's own. These ideal interfaces miss our marks against measured ones, which are rough, oxidised and full of defects. Our 52 barriers with HSE06's edges are a mean of 0.6 eV (28%) off, counting three that we couldn't calculate as wholly wrong, and their changes between electrodes 0.47 eV (94%), with 71% of signs right. In GaN the Fermi level always came out too near the valence band, by up to 1.2 eV. In our own tests, HSE06 in the whole stack differed from its edges alone by a mean of 0.15 eV, and by up to 0.7 (25%). An electrode twice as thick moved two stacks' barriers by up to 0.07 eV (3%), and Quantum ESPRESSO matched VASP's PBEsol barriers to a mean of 0.01 eV (under 1%). Faces of nearly the same energy can have very different barriers, and the search can miss a lower one. Between HfO₂, Hf₀.₅Zr₀.₅O₂ and ZrO₂ on one electrode, beyond the usual shift between those films, 30% of the barriers differed by over 0.25 eV (14% of their mean), and the worst by 2.5 eV, which can reverse the change on switching. So such a difference may come from the face that was found, and not from the film or electrode."]}, {"quantity": "the electron barrier at the top electrode, with the polarisation pointing towards it, in eV", "methods_and_checks": ["Each is a shorted, periodic stack at 0 K, relaxed in r²SCAN+rVV10 in VASP from one domain, with interfaces that the learned potential PET-MAD proposed. The other methods are single points on that structure. The electrodes are strained onto the film, by amounts and in cells that can differ between members. An alloy is one ordered arrangement. A stack with an electrode of pure Fe, Co or Ni has collinear spin, and any other has no spin, even if it's magnetic. A barrier is the distance from the Fermi level to the film's band edge, extrapolated to its outermost cations along the straight line of the electrostatic potential at its middle's atoms, whose slope is the field. In a polar (001) fluorite that line is fitted with a tail from each face, which falls to 31% a plane, so its field is the one that the middle would have without the faces' distortions. These ideal interfaces miss our marks against measured ones, which are rough, oxidised and full of defects. Our 52 barriers with HSE06's edges are a mean of 0.6 eV (28%) off, counting three that we couldn't calculate as wholly wrong, and their changes between electrodes 0.47 eV (94%), with 71% of signs right. In GaN the Fermi level always came out too near the valence band, by up to 1.2 eV. In our own tests, HSE06 in the whole stack differed from its edges alone by a mean of 0.15 eV, and by up to 0.7 (25%). An electrode twice as thick moved two stacks' barriers by up to 0.07 eV (3%), and Quantum ESPRESSO matched VASP's PBEsol barriers to a mean of 0.01 eV (under 1%). Faces of nearly the same energy can have very different barriers, and the search can miss a lower one. Between HfO₂, Hf₀.₅Zr₀.₅O₂ and ZrO₂ on one electrode, beyond the usual shift between those films, 30% of the barriers differed by over 0.25 eV (14% of their mean), and the worst by 2.5 eV, which can reverse the change on switching. So such a difference may come from the face that was found, and not from the film or electrode."]}, {"quantity": "the electron barrier at the top electrode, with the polarisation pointing away from it, with HSE06's band edges, in eV", "methods_and_checks": ["Each is a shorted, periodic stack at 0 K, relaxed in r²SCAN+rVV10 in VASP from one domain, with interfaces that the learned potential PET-MAD proposed. The other methods are single points on that structure. The electrodes are strained onto the film, by amounts and in cells that can differ between members. An alloy is one ordered arrangement. A stack with an electrode of pure Fe, Co or Ni has collinear spin, and any other has no spin, even if it's magnetic. A barrier is the distance from the Fermi level to the film's band edge, extrapolated to its outermost cations along the straight line of the electrostatic potential at its middle's atoms, whose slope is the field. In a polar (001) fluorite that line is fitted with a tail from each face, which falls to 31% a plane, so its field is the one that the middle would have without the faces' distortions. The values with HSE06's edges are r²SCAN+rVV10's, moved by HSE06's shift of the edge in the film's bulk, so for one bulk their changes are r²SCAN+rVV10's own. These ideal interfaces miss our marks against measured ones, which are rough, oxidised and full of defects. Our 52 barriers with HSE06's edges are a mean of 0.6 eV (28%) off, counting three that we couldn't calculate as wholly wrong, and their changes between electrodes 0.47 eV (94%), with 71% of signs right. In GaN the Fermi level always came out too near the valence band, by up to 1.2 eV. In our own tests, HSE06 in the whole stack differed from its edges alone by a mean of 0.15 eV, and by up to 0.7 (25%). An electrode twice as thick moved two stacks' barriers by up to 0.07 eV (3%), and Quantum ESPRESSO matched VASP's PBEsol barriers to a mean of 0.01 eV (under 1%). Faces of nearly the same energy can have very different barriers, and the search can miss a lower one. Between HfO₂, Hf₀.₅Zr₀.₅O₂ and ZrO₂ on one electrode, beyond the usual shift between those films, 30% of the barriers differed by over 0.25 eV (14% of their mean), and the worst by 2.5 eV, which can reverse the change on switching. So such a difference may come from the face that was found, and not from the film or electrode."], "members": [{"member": "BaTiO₃", "note": "Its cell has 16 Å², with an electrode strained by up to 3%. It has doubts on the k-mesh.", "HSE06's edges on r²SCAN+rVV10's line-up": 1.64}, {"member": "KNbO₃", "note": "Its cell has 16 Å², with an electrode strained by up to 3%. It has doubts on the k-mesh. "}, {"member": "PbTiO₃", "note": "Its cell has 15 Å², with an electrode strained by up to 5%. It has doubts on the k-mesh and carriers that may spill into the film in r²SCAN+rVV10.", "HSE06's edges on r²SCAN+rVV10's line-up": 2.05}, {"member": "PbZr₀.₅Ti₀.₅O₃", "note": "Its cell has 32 Å², with an electrode strained by up to 2%. Symmetry holds its faces, which may be at a saddle point. ", "HSE06's edges on r²SCAN+rVV10's line-up": 1.77}]}, {"quantity": "the electron barrier at the top electrode, with the polarisation pointing away from it, in eV", "methods_and_checks": ["Each is a shorted, periodic stack at 0 K, relaxed in r²SCAN+rVV10 in VASP from one domain, with interfaces that the learned potential PET-MAD proposed. The other methods are single points on that structure. The electrodes are strained onto the film, by amounts and in cells that can differ between members. An alloy is one ordered arrangement. A stack with an electrode of pure Fe, Co or Ni has collinear spin, and any other has no spin, even if it's magnetic. A barrier is the distance from the Fermi level to the film's band edge, extrapolated to its outermost cations along the straight line of the electrostatic potential at its middle's atoms, whose slope is the field. In a polar (001) fluorite that line is fitted with a tail from each face, which falls to 31% a plane, so its field is the one that the middle would have without the faces' distortions. These ideal interfaces miss our marks against measured ones, which are rough, oxidised and full of defects. Our 52 barriers with HSE06's edges are a mean of 0.6 eV (28%) off, counting three that we couldn't calculate as wholly wrong, and their changes between electrodes 0.47 eV (94%), with 71% of signs right. In GaN the Fermi level always came out too near the valence band, by up to 1.2 eV. In our own tests, HSE06 in the whole stack differed from its edges alone by a mean of 0.15 eV, and by up to 0.7 (25%). An electrode twice as thick moved two stacks' barriers by up to 0.07 eV (3%), and Quantum ESPRESSO matched VASP's PBEsol barriers to a mean of 0.01 eV (under 1%). Faces of nearly the same energy can have very different barriers, and the search can miss a lower one. Between HfO₂, Hf₀.₅Zr₀.₅O₂ and ZrO₂ on one electrode, beyond the usual shift between those films, 30% of the barriers differed by over 0.25 eV (14% of their mean), and the worst by 2.5 eV, which can reverse the change on switching. So such a difference may come from the face that was found, and not from the film or electrode."], "members": [{"member": "BaTiO₃", "note": "Its cell has 16 Å², with an electrode strained by up to 3%. It has doubts on the k-mesh.", "r²SCAN+rVV10": 1.25, "PBEsol": 1.08, "LDA": 1.04, "RPBE": 1.13, "TASK": 1.48}, {"member": "KNbO₃", "note": "Its cell has 16 Å², with an electrode strained by up to 3%. It has doubts on the k-mesh. ", "r²SCAN+rVV10": 2.07, "PBEsol": 1.59, "LDA": 1.57, "RPBE": 1.7, "TASK": 2.53}, {"member": "PbTiO₃", "note": "Its cell has 15 Å², with an electrode strained by up to 5%. It has doubts on the k-mesh and carriers that may spill into the film in r²SCAN+rVV10.", "r²SCAN+rVV10": 1.53, "PBEsol": 1.35, "LDA": 1.3, "RPBE": 1.39, "TASK": 1.82}, {"member": "PbZr₀.₅Ti₀.₅O₃", "note": "Its cell has 32 Å², with an electrode strained by up to 2%. Symmetry holds its faces, which may be at a saddle point. ", "r²SCAN+rVV10": 1.47, "PBEsol": 1.33, "LDA": 1.28, "RPBE": 1.35, "TASK": 1.67}], "agreement": {"margin": 0.05, "all methods": {"on_each_member's_sign": {"agree": 4, "disagree": 0}, "on_each_pair's_order": {"agree": 5, "disagree": 0, "too_close_to_tell": 1}}, "PBEsol against r²SCAN+rVV10": {"on_each_member's_sign": {"agree": 4, "disagree": 0}, "on_each_pair's_order": {"agree": 5, "disagree": 0, "too_close_to_tell": 1}, "mean_difference": -0.242, "mean_absolute_difference_as_percent_of_the_mean_size": 15.3, "mean_absolute_difference_in_changes_between_members_as_percent_of_their_mean_size": 40.9}, "LDA against r²SCAN+rVV10": {"on_each_member's_sign": {"agree": 4, "disagree": 0}, "on_each_pair's_order": {"agree": 5, "disagree": 0, "too_close_to_tell": 1}, "mean_difference": -0.282, "mean_absolute_difference_as_percent_of_the_mean_size": 17.9, "mean_absolute_difference_in_changes_between_members_as_percent_of_their_mean_size": 37.7}, "RPBE against r²SCAN+rVV10": {"on_each_member's_sign": {"agree": 4, "disagree": 0}, "on_each_pair's_order": {"agree": 5, "disagree": 0, "too_close_to_tell": 1}, "mean_difference": -0.188, "mean_absolute_difference_as_percent_of_the_mean_size": 11.9, "mean_absolute_difference_in_changes_between_members_as_percent_of_their_mean_size": 30.6}, "TASK against r²SCAN+rVV10": {"on_each_member's_sign": {"agree": 4, "disagree": 0}, "on_each_pair's_order": {"agree": 6, "disagree": 0}, "mean_difference": 0.295, "mean_absolute_difference_as_percent_of_the_mean_size": 18.7, "mean_absolute_difference_in_changes_between_members_as_percent_of_their_mean_size": 33.3}}}, {"quantity": "the upward polarisation in the film's middle, as a share of the bulk's at the same strain, after relaxing from the upward state", "methods_and_checks": ["Each is a shorted, periodic stack at 0 K, relaxed in r²SCAN+rVV10 in VASP from one domain, with interfaces that the learned potential PET-MAD proposed. The other methods are single points on that structure. The electrodes are strained onto the film, by amounts and in cells that can differ between members. An alloy is one ordered arrangement. A stack with an electrode of pure Fe, Co or Ni has collinear spin, and any other has no spin, even if it's magnetic. The barriers' changes on switching also miss our mark. Eight are a mean of 0.7 eV (130%) from measured ones, which is worse than guessing no change. SrRuO₃'s screening length on BaTiO₃ is 2.1 and 3.4 times two measured ones. An electrode twice as thick moved two stacks' changes by 0.05 eV (14 and 10%). Faces of nearly the same energy can have very different barriers, and the search can miss a lower one. Between HfO₂, Hf₀.₅Zr₀.₅O₂ and ZrO₂ on one electrode, beyond the usual shift between those films, 30% of the barriers differed by over 0.25 eV (14% of their mean), and the worst by 2.5 eV, which can reverse the change on switching. So such a difference may come from the face that was found, and not from the film or electrode."], "members": [{"member": "BaTiO₃", "note": "Its cell has 16 Å², with an electrode strained by up to 3%. It has doubts on the k-mesh.", "r²SCAN+rVV10": 0.67}, {"member": "KNbO₃", "note": "Its cell has 16 Å², with an electrode strained by up to 3%. It has doubts on the k-mesh. ", "r²SCAN+rVV10": 0.55}, {"member": "PbTiO₃", "note": "Its cell has 15 Å², with an electrode strained by up to 5%. It has doubts on the k-mesh and carriers that may spill into the film in r²SCAN+rVV10."}, {"member": "PbZr₀.₅Ti₀.₅O₃", "note": "Its cell has 32 Å², with an electrode strained by up to 2%. Symmetry holds its faces, which may be at a saddle point. ", "r²SCAN+rVV10": 0.98}]}, {"quantity": "the top electrode's electron barrier with the polarisation pointing away from it, less that with it pointing towards it, in eV", "methods_and_checks": ["Each is a shorted, periodic stack at 0 K, relaxed in r²SCAN+rVV10 in VASP from one domain, with interfaces that the learned potential PET-MAD proposed. The other methods are single points on that structure. The electrodes are strained onto the film, by amounts and in cells that can differ between members. An alloy is one ordered arrangement. A stack with an electrode of pure Fe, Co or Ni has collinear spin, and any other has no spin, even if it's magnetic. A barrier is the distance from the Fermi level to the film's band edge, extrapolated to its outermost cations along the straight line of the electrostatic potential at its middle's atoms, whose slope is the field. In a polar (001) fluorite that line is fitted with a tail from each face, which falls to 31% a plane, so its field is the one that the middle would have without the faces' distortions. A cubic electrode on a perovskite starts from one registry in both polarities, and otherwise each polarity has its own lowest interfaces. A change in their bonding can outweigh the imperfect screening, and reverse the sign. The barriers' changes on switching also miss our mark. Eight are a mean of 0.7 eV (130%) from measured ones, which is worse than guessing no change. SrRuO₃'s screening length on BaTiO₃ is 2.1 and 3.4 times two measured ones. An electrode twice as thick moved two stacks' changes by 0.05 eV (14 and 10%). Faces of nearly the same energy can have very different barriers, and the search can miss a lower one. Between HfO₂, Hf₀.₅Zr₀.₅O₂ and ZrO₂ on one electrode, beyond the usual shift between those films, 30% of the barriers differed by over 0.25 eV (14% of their mean), and the worst by 2.5 eV, which can reverse the change on switching. So such a difference may come from the face that was found, and not from the film or electrode."]}, {"quantity": "the top electrode's effective screening length, in Å", "methods_and_checks": ["Each is a shorted, periodic stack at 0 K, relaxed in r²SCAN+rVV10 in VASP from one domain, with interfaces that the learned potential PET-MAD proposed. The other methods are single points on that structure. The electrodes are strained onto the film, by amounts and in cells that can differ between members. An alloy is one ordered arrangement. A stack with an electrode of pure Fe, Co or Ni has collinear spin, and any other has no spin, even if it's magnetic. A barrier is the distance from the Fermi level to the film's band edge, extrapolated to its outermost cations along the straight line of the electrostatic potential at its middle's atoms, whose slope is the field. In a polar (001) fluorite that line is fitted with a tail from each face, which falls to 31% a plane, so its field is the one that the middle would have without the faces' distortions. The effective screening length is ε₀ times the barrier's change on switching, over the displacement field's. A cubic electrode on a perovskite starts from one registry in both polarities, and otherwise each polarity has its own lowest interfaces. A change in their bonding can outweigh the imperfect screening, and reverse the sign. The barriers' changes on switching also miss our mark. Eight are a mean of 0.7 eV (130%) from measured ones, which is worse than guessing no change. SrRuO₃'s screening length on BaTiO₃ is 2.1 and 3.4 times two measured ones. An electrode twice as thick moved two stacks' changes by 0.05 eV (14 and 10%). Faces of nearly the same energy can have very different barriers, and the search can miss a lower one. Between HfO₂, Hf₀.₅Zr₀.₅O₂ and ZrO₂ on one electrode, beyond the usual shift between those films, 30% of the barriers differed by over 0.25 eV (14% of their mean), and the worst by 2.5 eV, which can reverse the change on switching. So such a difference may come from the face that was found, and not from the film or electrode."]}, {"quantity": "the field along the polarisation, in MV/cm", "methods_and_checks": ["Each is a shorted, periodic stack at 0 K, relaxed in r²SCAN+rVV10 in VASP from one domain, with interfaces that the learned potential PET-MAD proposed. The other methods are single points on that structure. The electrodes are strained onto the film, by amounts and in cells that can differ between members. An alloy is one ordered arrangement. A stack with an electrode of pure Fe, Co or Ni has collinear spin, and any other has no spin, even if it's magnetic. A barrier is the distance from the Fermi level to the film's band edge, extrapolated to its outermost cations along the straight line of the electrostatic potential at its middle's atoms, whose slope is the field. In a polar (001) fluorite that line is fitted with a tail from each face, which falls to 31% a plane, so its field is the one that the middle would have without the faces' distortions. A cubic electrode on a perovskite starts from one registry in both polarities, and otherwise each polarity has its own lowest interfaces. A change in their bonding can outweigh the imperfect screening, and reverse the sign. The barriers' changes on switching also miss our mark. Eight are a mean of 0.7 eV (130%) from measured ones, which is worse than guessing no change. SrRuO₃'s screening length on BaTiO₃ is 2.1 and 3.4 times two measured ones. An electrode twice as thick moved two stacks' changes by 0.05 eV (14 and 10%). Faces of nearly the same energy can have very different barriers, and the search can miss a lower one. Between HfO₂, Hf₀.₅Zr₀.₅O₂ and ZrO₂ on one electrode, beyond the usual shift between those films, 30% of the barriers differed by over 0.25 eV (14% of their mean), and the worst by 2.5 eV, which can reverse the change on switching. So such a difference may come from the face that was found, and not from the film or electrode."]}]}